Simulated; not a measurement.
{"formula": "KMoF6", "space_group": "Immm", "property": "electric field gradients and quadrupole couplings", "method": {"name": "r²SCAN+U (U = 2.7 eV on Mo)", "program": "dft", "known_error": "In our tests on 74 crystals, none a known magnet or with a U, 83 quadrupole couplings lay typically 10% from the measured ones, but small ones can be far off, and in four salts with nearly degenerate d orbitals Fe's Mössbauer splittings were mostly 1.6 to 3 times too large."}, "notes": ["The gradients are for atoms at rest. Vzz is the tensor's principal value of largest size. A coupling is the size of eQVzz/h, for the isotope's tabulated quadrupole moment Q (Stone, IAEA, INDC(NDS)-0833, 2021). A site's number counts its element's sites in the structure's order.", "The gradients are those of the magnetic state, whose order, uneven filling of the orbitals or slight distortion can give a site a gradient or an asymmetry that the structure's symmetry forbids. Where it makes a site's atoms differ, the largest is given. An NQR line leaves out the hyperfine field of that order, which would split it.", "The remaining notes are on the crystal's structure and ground state.", "The gap in r²SCAN+U may be too narrow, but a U on Mo or W can also open a gap in a crystal that is really a metal.", "r²SCAN+U can choose the wrong magnetic order, or give one to a crystal that really has none.", "A U can give moments to a compound with one d electron that really has none, as it does the metal SrVO₃, and VO₂, whose ions really pair.", "With a U, an order of the d orbitals can distort a crystal far more than it really does."], "caution": "Some of these results are doubtful; see the notes after them.", "values": {"sites": {"K": {"Vzz_1e21_V_per_m2": -0.65, "asymmetry": 0.33, "Vzz_axis": "along c (towards a neighbouring F)", "isotope": "39K", "quadrupole_coupling_size_MHz": 0.942, "highest_NQR_line_MHz": 0.479}, "Mo": {"Vzz_1e21_V_per_m2": 17.5, "asymmetry": 0.06, "isotope": "95Mo", "quadrupole_coupling_size_MHz": 9.31, "highest_NQR_line_MHz": 2.79}, "F1": {"Vzz_1e21_V_per_m2": 8.07, "asymmetry": 0.85}, "F2": {"Vzz_1e21_V_per_m2": 6.79, "asymmetry": 0.5}}}, "structure": {"cell": {"a": 6.294, "b": 6.541, "c": 9.042}, "sites": [["K", "2a", 0, 0, 0], ["Mo", "2c", 0.5, 0.5, 0], ["F", "4i", 0, 0, 0.289], ["F", "8n", 0.294, 0.2918, 0]], "relaxed_in": "r²SCAN+U (U = 2.7 eV on Mo)", "starting_structure": "a guess, made by putting other elements into another crystal's structure, and relaxing or resizing it with learned potentials"}, "ground_state": {"method": "r²SCAN+U", "program": "dft", "energy_above_hull_meV_per_atom": 20, "magnetic_order": "ferromagnetic", "kind_of_order_is_decided_in_this_method": false}, "notes_on_the_results": {"notes": ["Where the asymmetry is near 1, Vzz's sign and axis say little.", "The remaining notes are on the crystal's structure and ground state.", "The crystal's relaxation began in space group Fm-3m with 8 atoms in the primitive cell, and didn't keep that symmetry.", "The crystal lies 20 meV per atom above another structure of this formula, one built by analogy with a form of KCrF₆, in space group P-1.", "The magnetic order is undecided, since the lowest states are too close to rank with confidence.", "The electrons with a U may settle in several states, and this is the lowest that a search found in this cell."]}, "run_times": {"this_property": ["r²SCAN+U single point with electric field gradients (8 atoms, 192 k-points, spin-polarised): 18 s on 4 vCPUs (Intel Xeon)."]}}